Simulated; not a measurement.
{"formula": "ScTaFe2", "space_group": "P4/mmm", "property": "relaxed structure and formation energy", "method": {"name": "r²SCAN", "program": "dft", "known_error": "On magnetic metals in our tests, it missed measured formation enthalpies by 0.08 eV per atom and volumes by 2% on average. Its competing phases and elements may have used any of our builds. Put on one zero, their energies agreed within 0.13 meV per atom in nine of ten, but about one magnetic run in fifty ended in another state."}, "notes": ["A learned potential took the relaxation's first steps, and DFT finished it. No distortion of lower symmetry was looked for, except any that an order of spins or orbitals brings, so the crystal may be unstable against one.", "The values with spin–orbit coupling rest on a further run, with no atom moved and the spins started along c. All the others leave it out.", "The hull is built from a list of measured and predicted phases of these elements, in the same method. Most of those were relaxed by a learned potential and then loosely by DFT, which in a few left the potential's cell as it was.", "In our tests the cohesive energies of 22 transition metals missed by 0.4 eV per atom on average, and a compound carries its elements' errors in proportion.", "The states at the Fermi level are averaged over about 0.1 eV.", "The formation energy is relative to hcp Sc (ferromagnetic in r²SCAN, unlike the real metal; the moments lower that metal by about 40 meV per Sc atom), bcc Ta and ferromagnetic bcc Fe.", "r²SCAN puts the magnetic metals Cr, Fe and Co too low in energy beside many of their compounds, so one that has been made can seem unstable, most of all where that element is among its competing phases. In our tests, the formation energies of CoSb, Co₂P, Zr₂Co, HfCo₂, FeGe, FeSi and Cr₃Si lay about 0.1 to 0.2 eV per atom above measured ones, but those of Pt's alloys with Cr or Fe (CrPt₃, FePt, FePt₃ and Fe₃Pt) lay about as far below."], "caution": "Some of these results are doubtful; see the notes after them.", "values": {"formation_energy_eV_per_atom": 0.015, "energy_above_hull_meV_per_atom": 140, "cohesive_energy_eV_per_atom": 5.31, "band_gap_eV": 0.0, "states_at_fermi_level_per_eV_per_atom": 0.31, "unenhanced_sommerfeld_coefficient_mJ_per_K2_per_mol_of_atoms": 0.73, "density_g_per_cm3": 9.78, "volume_Å3_per_atom": 14.34, "magnetic_order": "antiferromagnetic", "kind_of_order_is_decided_in_this_method": true, "net_moment_μB_per_formula_unit": 0.0, "formation_energy_with_spin_orbit_eV_per_atom": 0.008, "band_gap_with_spin_orbit_eV": 0.0, "states_at_fermi_level_with_spin_orbit_per_eV_per_atom": 0.31, "dimensions_of_bonding": 3, "is_polar": false, "nearest_neighbours_Å": {"Sc–Fe": 2.65, "Ta–Fe": 2.65}, "neighbours": {"Sc": "8 Fe at 2.65 Å, 2 Sc at 3.05 Å and 4 Ta at 3.07 Å", "Ta": "8 Fe at 2.65 Å, 2 Ta at 3.05 Å and 4 Sc at 3.07 Å", "Fe": "4 Sc at 2.65 Å, 4 Ta at 2.65 Å and 6 Fe (2 at 3.05 and 4 at 3.07 Å)"}, "lowest_mixture_of_other_formulas": [{"formula": "ScFe2", "space_group": "Fd-3m", "share_of_atoms": 0.75, "formation_energy_eV_per_atom": -0.164, "structure_is_from": "the Materials Project"}, {"formula": "Ta", "space_group": "P-42_1m", "share_of_atoms": 0.25, "formation_energy_eV_per_atom": -0.01, "lies_below_the_elements_reference": true, "structure_is_from": "the Materials Project"}], "energy_above_that_mixture_meV_per_atom": 140}, "structure": {"cell": {"a": 4.339, "c": 3.045}, "sites": [["Sc", "1a", 0, 0, 0], ["Ta", "1c", 0.5, 0.5, 0], ["Fe", "2e", 0, 0.5, 0.5]], "relaxed_in": "r²SCAN", "before_relaxation": {"source": "a calculated one from the Alexandria database", "space_group": "P4/mmm", "cell": {"a": 4.349, "c": 3.051}, "sites": [["Sc", "1a", 0, 0, 0], ["Ta", "1c", 0.5, 0.5, 0], ["Fe", "2e", 0, 0.5, 0.5]]}}, "notes_on_the_results": {"notes": ["Another structure of this formula, one from Alexandria in space group P4/mmm too but with its atoms arranged differently, lies 38 meV per atom below the crystal. That structure has a formation energy of −0.023 eV per atom and 14.6 Å³ per atom, and is listed with 4 atoms in its primitive cell. On its own mesh of k-points, that structure's gap is zero in r²SCAN.", "DFT often gives a metal weak moments that the real one lacks, so this one's may not be real.", "In its magnetic order, a distortion strains the crystal by up to 0.4%, which is averaged out in the structure that is given."]}, "run_times": {"relaxation_and_ground_state": ["The learned potential PET-OMat, first guess at the structure, which DFT may not use (4 atoms): 8 s on 4 vCPUs (Intel Xeon).", "r²SCAN single point, 16 runs: from 6 s (4 atoms, 800 k-points, light settings) to 59 s (16 atoms, 196 k-points, spin-polarised, light settings) on 4 vCPUs (Intel Xeon), summing to 6.2 min.", "r²SCAN single point, 4 runs (spin-polarised): from 22 s (16 atoms, 224 k-points, light settings) to 56 s (8 atoms, 1,792 k-points) on 16 vCPUs (Intel Xeon), summing to 2.4 min.", "r²SCAN relaxation, 2 runs (4 atoms): 9 s (648 k-points, 5 steps) and 23 s (512 k-points, spin-polarised, 8 steps) on 4 vCPUs (Intel Xeon).", "r²SCAN relaxation, 7 runs: from 8 s (4 atoms, 3,630 k-points, 5 steps) to 2.8 min (8 atoms, 1,792 k-points, spin-polarised, 5 steps) on 16 vCPUs, summing to 4.8 min.", "r²SCAN single point, 2 runs (4 atoms, spin-polarised, light settings): 20 s (648 k-points) and 23 s (720 k-points) on 4 vCPUs (Intel Xeon).", "r²SCAN single point with band energies (8 atoms, 1,792 k-points, bands at 330 k-points, spin-polarised): 53 s on 16 vCPUs (Intel Xeon).", "r²SCAN single point with density of states (8 atoms, 250 k-points, 2,000-point k-mesh for the density of states, spin-polarised): 10 s on 16 vCPUs (AMD EPYC).", "r²SCAN+SOC single point with density of states (8 atoms, 250 k-points, 2,000-point k-mesh for the density of states): 36 s on 16 vCPUs (AMD EPYC).", "Together these used 2.9 vCPU-hours."]}}